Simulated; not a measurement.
{"formula": "CsCdIrBr6", "space_group": "P312", "property": "refractive index and optical absorption", "method": {"name": "r²SCAN+rVV10 by independent particles, moved to HSE06's gap, without excitons, local fields, phonons or spin–orbit coupling", "program": "dft", "known_error": "In our tests on 54 crystals with direct gaps over 1.2 eV, it missed the refractive index measured below the gap by 3% on average, while Abbe numbers were about a quarter too high, and absorption near the edge was often only half the measured."}, "notes": ["If p, d or f levels of Ir form a band edge, spin–orbit coupling mixes them, which can brighten a weak or forbidden transition, though not one that parity forbids.", "If this gap lies between the filled and the empty d levels of Ir, excitations within that shell can absorb light far below it.", "The onsets share the error of HSE06's gap. In our tests on nine compounds of Pd, Pt or Ir without moments, none an oxide, fluoride or chloride, HSE06 missed the measured gap by 0.3 eV on average, either way.", "Coordinates of k are in the reciprocal axes of the conventional cell.", "The remaining notes are on the crystal's structure and ground state.", "In our tests on compounds of Rh, Ir, Pd, Pt or Au with oxygen or a halogen, the gap in r²SCAN+rVV10 was typically 30 to 50% narrower than HSE06's, which may itself be too wide.", "With spin–orbit coupling a gap in r²SCAN+rVV10 is usually too narrow, so it needn't be nearer the real one than the gap without."], "caution": "Some of these results are doubtful; see the notes after them.", "structure": {"cell": {"a": 6.804, "c": 8.066}, "sites": [["Cs", "1a", 0, 0, 0], ["Cd", "1d", "1/3", "2/3", 0.5], ["Ir", "1f", "2/3", "1/3", 0.5], ["Br", "6l", 0.3746, 0.0307, 0.6808]], "relaxed_in": "r²SCAN+rVV10", "starting_structure": "a calculated one from the Alexandria database"}, "values": {"refractive_index_at_long_wavelengths": 1.89, "electronic_permittivity": 3.57, "refractive_index_at_589_nm": 1.95, "refractive_index_at_589_nm_by_polarisation": {"across c": 1.96, "along c": 1.91}, "birefringence_at_long_wavelengths": 0.038, "birefringence_at_589_nm": 0.05, "abbe_number": 20, "onset_of_direct_absorption_at_1_per_μm_eV": 3.49, "onset_above_band_gap_eV": 0.07, "onset_of_direct_absorption_at_10_per_μm_eV": 3.65, "direct_absorption_at_589_nm_per_μm": 0, "efficiency_of_an_ideal_solar_cell_0.5_μm_thick_by_direct_absorption_percent": 1.3}, "ground_state": {"method": "r²SCAN+rVV10", "program": "dft", "energy_above_hull_meV_per_atom": 61, "magnetic_order": "none"}, "notes_on_the_results": {"notes": ["Every transition is moved up by 1.08 eV, which makes the least direct gap 3.46 eV, as in HSE06. The band gap in HSE06 is 3.42 eV, and without phonons nothing is absorbed between the two.", "The transition across r²SCAN+rVV10's least direct gap, at a point near k = (0.44, −0.22, 0.32), is weak: its Kane energy 2|p|²/m is 0.01 eV, as a mean over polarisations (0.02 across c and 0.01 along c). The first transition at that point whose mean Kane energy is 1 eV or more lies 2.95 eV higher.", "The polarisations' onsets lie close together: their spread, from where one reaches 1 per μm to where all do, is 0.01 eV.", "Up to 10 eV, the mean ε₂, smoothed by 0.1 eV, has peaks of 0.86 at 3.7 eV, 4.1 at 5.4 eV, 6.5 at 6.7 eV and 3.7 at 8.9 eV.", "Spin–orbit coupling, which is left out, narrows the least direct gap by 0.19 eV, and may move the onsets by as much."]}, "run_times": {"this_property": ["HSE06 single point with band energies (9 atoms, 48 k-points, bands at 5 k-points): 30 s on 16 vCPUs (Intel Xeon).", "r²SCAN+rVV10 single point with independent-particle optics (9 atoms, 4×4×4 k-mesh, 105 bands, k·p interpolation between the k-points): 59 s on 4 vCPUs (Intel Xeon).", "r²SCAN+rVV10 single point with independent-particle optics (9 atoms, 4×4×4 k-mesh, 1 k-point for the optics, 24 empty bands): 38 s on 4 vCPUs (Intel Xeon).", "Together these used 14 vCPU-minutes."]}}